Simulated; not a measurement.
{"formula": "BaCr2(SeO3)4", "space_group": "P-1", "property": "relaxed structure and formation energy", "method": {"name": "r²SCAN+U (U = 1 eV on Cr)", "program": "dft", "known_error": "On oxides and halides with a U in our tests, it missed measured formation enthalpies by 0.03 eV per atom and volumes by 1% on average. Its competing phases and elements may have used any of our builds. Put on one zero, their energies agreed within 0.13 meV per atom in nine of ten, but about one magnetic run in fifty ended in another state."}, "notes": ["A learned potential took the relaxation's first steps, and DFT finished it. No distortion of lower symmetry was looked for, except any that an order of spins or orbitals brings, so the crystal may be unstable against one.", "The hull is built from a list of measured and predicted phases of these elements, in the same method. Most of those were relaxed by a learned potential and then loosely by DFT, which in a few left the potential's cell as it was.", "The energies of the metals with a U, and of O₂, F₂ and Cl₂, each have a shift that is fitted to measured formation enthalpies.", "A label such as Cr1 counts that element's sites, in the structure's order.", "The formation energy is relative to bcc Ba, Cr's fitted energy, trigonal Se and O₂'s fitted energy.", "Our list of phases has no other structure of this formula, so none was compared.", "Its gap is called direct or indirect in the zone of the magnetic cell, which is twice as large as the crystal's primitive cell and folds its bands.", "In our tests on oxides, the gap in r²SCAN with a U missed measured ones by 0.5 eV on average, and was about as often too wide as too narrow.", "r²SCAN+U can choose the wrong magnetic order, or give one to a crystal that really has none."], "values": {"formation_energy_eV_per_atom": -1.647, "energy_above_hull_meV_per_atom": 0, "band_gap_eV": 3.12, "gap_is_direct": false, "least_direct_gap_eV": 3.26, "density_g_per_cm3": 4.54, "volume_Å3_per_atom": 14.42, "magnetic_order": "antiferromagnetic", "kind_of_order_is_decided_in_this_method": true, "net_moment_μB_per_formula_unit": 0.0, "dimensions_of_bonding": 3, "is_polar": false, "nearest_neighbours_Å": {"Se–O": 1.69, "Cr–O": 1.97, "Ba–O": 2.69}, "neighbours": {"Ba": "8 O at 2.69 to 3.09 Å [2 more O at 3.34 Å]", "Cr1 and Cr2": "6 O at 1.97 to 2.02 Å [CrO₆ octahedron, angles 85 to 95°]", "Se1 and Se2": "3 O at 1.69 to 1.73 Å [SeO₃ trigonal pyramid]", "O1 and O5": "1 Se at 1.69 to 1.70 Å and 1 Cr at 1.97 to 1.99 Å (Se–O–Cr 126 to 141°)", "O2, O3 and O4": "1 Se at 1.70 to 1.73 Å, 1 Cr at 1.97 to 2.02 Å (Se–O–Cr 123 to 128°) and 1 Ba at 2.69 to 2.93 Å", "O6": "1 Se at 1.72 Å, 1 Cr at 2.02 Å (Se–O–Cr 129°) and 1 Ba at 3.09 Å"}, "shortest_distances_of_other_pairs_Å": {"Ba–Cr": 3.87}, "lowest_mixture_of_other_formulas": [{"formula": "Cr2(SeO3)3", "space_group": "P6_3/m", "share_of_atoms": 0.491, "formation_energy_eV_per_atom": -1.418, "structure_is_by_analogy": true}, {"formula": "BaSe2O5", "space_group": "P2_1/c", "share_of_atoms": 0.421, "formation_energy_eV_per_atom": -1.683, "structure_is_from": "the Materials Project"}, {"formula": "Cr2O3", "space_group": "R-3c", "share_of_atoms": 0.088, "formation_energy_eV_per_atom": -2.375, "structure_is_from": "the Materials Project"}], "energy_above_that_mixture_meV_per_atom": -33}, "structure": {"cell": {"a": 5.223, "b": 6.826, "c": 7.732, "alpha": 85.4, "beta": 90.07, "gamma": 85.8}, "sites": [["Ba", "1a", 0, 0, 0], ["Cr", "1b", 0, 0, 0.5], ["Cr", "1e", 0.5, 0.5, 0], ["Se", "2i", 0.0074, 0.449, 0.2567], ["Se", "2i", 0.4812, 0.2076, 0.6691], ["O", "2i", 0.0262, 0.7119, 0.569], ["O", "2i", 0.1708, 0.6404, 0.9046], ["O", "2i", 0.2363, 0.9339, 0.31], ["O", "2i", 0.2741, 0.0274, 0.6701], ["O", "2i", 0.3124, 0.3809, 0.1982], ["O", "2i", 0.4464, 0.2519, 0.8842]], "relaxed_in": "r²SCAN+U (U = 1 eV on Cr)", "before_relaxation": {"source": "a guess, made by putting other elements into another crystal's structure, and relaxing or resizing it with learned potentials", "space_group": "P-1", "cell": {"a": 5.209, "b": 6.897, "c": 7.693, "alpha": 85.86, "beta": 89.65, "gamma": 85.54}, "sites": [["Ba", "1a", 0, 0, 0], ["Cr", "1b", 0, 0, 0.5], ["Cr", "1e", 0.5, 0.5, 0], ["Se", "2i", 0.004, 0.4471, 0.257], ["Se", "2i", 0.4813, 0.2073, 0.6666], ["O", "2i", 0.029, 0.7156, 0.5697], ["O", "2i", 0.1676, 0.6408, 0.9096], ["O", "2i", 0.236, 0.9359, 0.3081], ["O", "2i", 0.2752, 0.0271, 0.6688], ["O", "2i", 0.3142, 0.385, 0.1994], ["O", "2i", 0.4402, 0.2558, 0.8824]]}}, "notes_on_the_results": {"notes": ["Through its 8 O, Ba shares edges with 2 Cr and 2 Se, and corners with 4 Cr and 4 Se. Through its 6 O, Cr1 shares edges with 2 Ba, and corners with 6 Se. Through its 6 O, Cr2 shares corners with 4 Ba and 6 Se. Through its 3 O, Se1 shares corners with 1 Ba and 3 Cr. Through its 3 O, Se2 shares an edge with 1 Ba, and corners with 1 Ba and 3 Cr.", "The relaxed crystal is itself among the listed phases, one built by analogy with a form of BaSc₂Se₄O₁₂.", "Occupations of the d shells' natural orbitals, out of 1 for each spin, with U = 1 eV on Cr: Cr1, majority 0.98, 0.97 × 2, 0.29 × 2 and minority 0.23 × 2, 0.09, 0.08, 0.07; Cr2, majority 0.98, 0.97 × 2, 0.30, 0.28 and minority 0.23, 0.22, 0.09, 0.08 × 2."]}, "run_times": {"relaxation_and_ground_state": ["The learned potential PET-OMat, first guess at the structure, which DFT may not use (19 atoms): 16 s on 4 vCPUs (AMD EPYC).", "r²SCAN+U single point, 19 runs (spin-polarised): from 6 s (19 atoms, 36 k-points, light settings) to 38 s (38 atoms, 72 k-points) on 16 vCPUs (AMD EPYC), summing to 5.1 min.", "r²SCAN+U single point (19 atoms, 36 k-points, light settings): 19 s on 4 vCPUs (AMD EPYC).", "r²SCAN+U relaxation (19 atoms, 40 k-points, spin-polarised, 7 steps): 28 s on 16 vCPUs (AMD EPYC).", "r²SCAN+U single point with band energies, 3 runs (38 atoms, 72 k-points, spin-polarised): from 46 s (bands at 15 k-points) to 85 s (bands at 76 k-points) on 16 vCPUs (AMD EPYC), summing to 3.1 min.", "Together these used 2.4 vCPU-hours."]}}